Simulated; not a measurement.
{"series": "recombinative desorption, as the face changes (reaction: Cl* + H* → HCl(g); crystal: 4H-SiC; cover of the other sites: H; site: an atom of a step's edge and the lower terrace's nearest)", "what_changes": "the face", "about": "These values are gathered from the members' own records, and the series may have further members that aren't given here. A pair of members is compared in the methods that have both. The methods disagree on it if two put it in opposite orders, each by more than any stated margin, and it's otherwise too close to tell if one is within that margin. Signs are counted likewise. A percentage is null where the mean size is within the margin. Agreement between methods doesn't show that they're right.", "quantities": [{"quantity": "the barrier from the lowest earlier minimum on the surface to the saddle, in eV", "methods_and_checks": ["Plane-wave PAW DFT on slabs in the DFT code, with no zero-point terms. A learned potential proposed the structures, r²SCAN+rVV10 converged them, and any other method is a single point on those. This sort of step missed our check against measurements. Against 6 measured barriers to the desorption of H₂ from Si, Ge and diamond, and of HCl and HBr from Ge, with zero-point terms added and the lowest of our mechanisms for each, r²SCAN+rVV10 was off by 0.33 eV on average (15% of their mean size), and too high in 4. On the same structures the error was 0.34 eV (15%) in HSE06-D3(BJ), 0.43 eV (19%) in rev-vdW-DF2, 0.49 eV (21%) in RPBE. Of 8 differences over 0.3 eV between those cases, r²SCAN+rVV10 had the right sign in 8, and was off by 0.63 eV (39%) on average. Most of the references rest on desorption peaks with an assumed prefactor, and are uncertain by about 15%. The largest misses, on diamond, are each for one mechanism. RPBE has no dispersion term, so can put a state that dispersion binds, as it does a large adsorbed molecule, far too high. The methods' agreement is therefore also counted without it."], "members": [{"member": "(000-1) with bilayer steps, at an atom of a step's edge and the lower terrace's nearest (Si–Cl and C–H)", "note": "Its own record lists a doubt. Its saddle is very loose, or another motion's.", "r²SCAN+rVV10": 4.18, "HSE06-D3(BJ)": 4.36, "rev-vdW-DF2": 4.03, "RPBE": 3.79}, {"member": "(0001) with bilayer steps, at an atom of a step's edge and the lower terrace's nearest (C–Cl and Si–H)", "r²SCAN+rVV10": 2.39, "HSE06-D3(BJ)": 2.65, "rev-vdW-DF2": 2.3, "RPBE": 2.16}], "agreement": {"margin": 0.03, "all methods but RPBE": {"on_each_member's_sign": {"agree": 2, "disagree": 0}, "on_each_pair's_order": {"agree": 1, "disagree": 0}}, "all methods": {"on_each_member's_sign": {"agree": 2, "disagree": 0}, "on_each_pair's_order": {"agree": 1, "disagree": 0}}, "HSE06-D3(BJ) against r²SCAN+rVV10": {"on_each_member's_sign": {"agree": 2, "disagree": 0}, "on_each_pair's_order": {"agree": 1, "disagree": 0}, "mean_difference": 0.22, "mean_absolute_difference_as_percent_of_the_mean_size": 6.7, "mean_absolute_difference_in_changes_between_members_as_percent_of_their_mean_size": 4.5}, "rev-vdW-DF2 against r²SCAN+rVV10": {"on_each_member's_sign": {"agree": 2, "disagree": 0}, "on_each_pair's_order": {"agree": 1, "disagree": 0}, "mean_difference": -0.12, "mean_absolute_difference_as_percent_of_the_mean_size": 3.7, "mean_absolute_difference_in_changes_between_members_as_percent_of_their_mean_size": 3.4}, "RPBE against r²SCAN+rVV10": {"on_each_member's_sign": {"agree": 2, "disagree": 0}, "on_each_pair's_order": {"agree": 1, "disagree": 0}, "mean_difference": -0.31, "mean_absolute_difference_as_percent_of_the_mean_size": 9.4, "mean_absolute_difference_in_changes_between_members_as_percent_of_their_mean_size": 8.9}}}, {"quantity": "the largest rise on the whole way from the reactants to the products, any desorption included, in eV", "methods_and_checks": ["Plane-wave PAW DFT on slabs in the DFT code, with no zero-point terms. A learned potential proposed the structures, r²SCAN+rVV10 converged them, and any other method is a single point on those. This sort of step missed our check against measurements. Against 6 measured barriers to the desorption of H₂ from Si, Ge and diamond, and of HCl and HBr from Ge, with zero-point terms added and the lowest of our mechanisms for each, r²SCAN+rVV10 was off by 0.33 eV on average (15% of their mean size), and too high in 4. On the same structures the error was 0.34 eV (15%) in HSE06-D3(BJ), 0.43 eV (19%) in rev-vdW-DF2, 0.49 eV (21%) in RPBE. Of 8 differences over 0.3 eV between those cases, r²SCAN+rVV10 had the right sign in 8, and was off by 0.63 eV (39%) on average. Most of the references rest on desorption peaks with an assumed prefactor, and are uncertain by about 15%. The largest misses, on diamond, are each for one mechanism. RPBE has no dispersion term, so can put a state that dispersion binds, as it does a large adsorbed molecule, far too high. The methods' agreement is therefore also counted without it."], "members": [{"member": "(000-1) with bilayer steps, at an atom of a step's edge and the lower terrace's nearest (Si–Cl and C–H)", "note": "Its own record lists a doubt.", "r²SCAN+rVV10": 4.59, "HSE06-D3(BJ)": 4.81, "rev-vdW-DF2": 4.46, "RPBE": 3.9}, {"member": "(0001) with bilayer steps, at an atom of a step's edge and the lower terrace's nearest (C–Cl and Si–H)", "r²SCAN+rVV10": 2.45, "HSE06-D3(BJ)": 2.71, "rev-vdW-DF2": 2.53, "RPBE": 2.16}], "agreement": {"margin": 0.03, "all methods but RPBE": {"on_each_member's_sign": {"agree": 2, "disagree": 0}, "on_each_pair's_order": {"agree": 1, "disagree": 0}}, "all methods": {"on_each_member's_sign": {"agree": 2, "disagree": 0}, "on_each_pair's_order": {"agree": 1, "disagree": 0}}, "HSE06-D3(BJ) against r²SCAN+rVV10": {"on_each_member's_sign": {"agree": 2, "disagree": 0}, "on_each_pair's_order": {"agree": 1, "disagree": 0}, "mean_difference": 0.24, "mean_absolute_difference_as_percent_of_the_mean_size": 6.8, "mean_absolute_difference_in_changes_between_members_as_percent_of_their_mean_size": 1.9}, "rev-vdW-DF2 against r²SCAN+rVV10": {"on_each_member's_sign": {"agree": 2, "disagree": 0}, "on_each_pair's_order": {"agree": 1, "disagree": 0}, "mean_difference": -0.025, "mean_absolute_difference_as_percent_of_the_mean_size": 3.0, "mean_absolute_difference_in_changes_between_members_as_percent_of_their_mean_size": 9.8}, "RPBE against r²SCAN+rVV10": {"on_each_member's_sign": {"agree": 2, "disagree": 0}, "on_each_pair's_order": {"agree": 1, "disagree": 0}, "mean_difference": -0.49, "mean_absolute_difference_as_percent_of_the_mean_size": 13.9, "mean_absolute_difference_in_changes_between_members_as_percent_of_their_mean_size": 18.7}}}, {"quantity": "the reaction energy, in eV", "methods_and_checks": ["Plane-wave PAW DFT on slabs in the DFT code, with no zero-point terms. A learned potential proposed the structures, r²SCAN+rVV10 converged them, and any other method is a single point on those. This sort of step missed our check against measurements. Against 6 measured barriers to the desorption of H₂ from Si, Ge and diamond, and of HCl and HBr from Ge, with zero-point terms added and the lowest of our mechanisms for each, r²SCAN+rVV10 was off by 0.33 eV on average (15% of their mean size), and too high in 4. On the same structures the error was 0.34 eV (15%) in HSE06-D3(BJ), 0.43 eV (19%) in rev-vdW-DF2, 0.49 eV (21%) in RPBE. Of 8 differences over 0.3 eV between those cases, r²SCAN+rVV10 had the right sign in 8, and was off by 0.63 eV (39%) on average. Most of the references rest on desorption peaks with an assumed prefactor, and are uncertain by about 15%. The largest misses, on diamond, are each for one mechanism. RPBE has no dispersion term, so can put a state that dispersion binds, as it does a large adsorbed molecule, far too high. The methods' agreement is therefore also counted without it."], "members": [{"member": "(000-1) with bilayer steps, at an atom of a step's edge and the lower terrace's nearest (Si–Cl and C–H)", "note": "Its own record lists a doubt.", "r²SCAN+rVV10": 4.59, "HSE06-D3(BJ)": 4.81, "rev-vdW-DF2": 4.46, "RPBE": 3.9}, {"member": "(0001) with bilayer steps, at an atom of a step's edge and the lower terrace's nearest (C–Cl and Si–H)", "r²SCAN+rVV10": 2.45, "HSE06-D3(BJ)": 2.71, "rev-vdW-DF2": 2.53, "RPBE": 1.84}], "agreement": {"margin": 0.03, "all methods but RPBE": {"on_each_member's_sign": {"agree": 2, "disagree": 0}, "on_each_pair's_order": {"agree": 1, "disagree": 0}}, "all methods": {"on_each_member's_sign": {"agree": 2, "disagree": 0}, "on_each_pair's_order": {"agree": 1, "disagree": 0}}, "HSE06-D3(BJ) against r²SCAN+rVV10": {"on_each_member's_sign": {"agree": 2, "disagree": 0}, "on_each_pair's_order": {"agree": 1, "disagree": 0}, "mean_difference": 0.24, "mean_absolute_difference_as_percent_of_the_mean_size": 6.8, "mean_absolute_difference_in_changes_between_members_as_percent_of_their_mean_size": 1.9}, "rev-vdW-DF2 against r²SCAN+rVV10": {"on_each_member's_sign": {"agree": 2, "disagree": 0}, "on_each_pair's_order": {"agree": 1, "disagree": 0}, "mean_difference": -0.025, "mean_absolute_difference_as_percent_of_the_mean_size": 3.0, "mean_absolute_difference_in_changes_between_members_as_percent_of_their_mean_size": 9.8}, "RPBE against r²SCAN+rVV10": {"on_each_member's_sign": {"agree": 2, "disagree": 0}, "on_each_pair's_order": {"agree": 1, "disagree": 0}, "mean_difference": -0.65, "mean_absolute_difference_as_percent_of_the_mean_size": 18.5, "mean_absolute_difference_in_changes_between_members_as_percent_of_their_mean_size": 3.7}}}]}